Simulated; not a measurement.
{"fragment": "W(CO)2", "formula": "WC2O2", "face": "W(110)", "about": "Part of a network of reactions for the thermal atomic layer deposition of W on itself. The slab was cut from the crystal at rev-vdW-DF2's lattice (a = 3.172 Å), and is 6.7 Å thick, with its lowest 50% of atoms held. In rev-vdW-DF2's tests of this slab with Cl, CO and an adatom, a finer k-mesh than the energies' moved an energy of adsorption by up to 0.04 eV (2.1%), a wider cell (where the site was the same) by 0.010 eV (0.5%), and more held layers by 0.02 eV (0.8%), where the percentages are of those energies' mean size.", "method": "Plane-wave PAW DFT. rev-vdW-DF2 made the structures and vibrations, from starts that learned potentials proposed, and r²SCAN+rVV10, optB88-vdW and RPBE are single points on those structures. optB88-vdW is close kin to rev-vdW-DF2, so their agreement shows little, and RPBE has no dispersion, so it binds large fragments too weakly. A star marks what is adsorbed. Each fragment is alone in its cell on a clean face, where a film that grows is crowded and rough. Energies are electronic, with no zero-point energy unless they say so. The slab is W64, with its lowest 32 atoms held, in a cell of 1.14 nm² by 22.5 Å, with a dipole correction. Its k-mesh is 3×3 for structures and 3×3 for energies, which are extrapolated from a Gaussian smearing of 0.2 eV. Each energy had a search for lower electronic states. rev-vdW-DF2's also tested for a magnet, and the other methods have spin only where it found one. Free molecules and solids were relaxed in rev-vdW-DF2 too, in cells and meshes of their own, and each method has one cutoff for them and the slab. Atoms count as bonded within 1.22 times the sum of their covalent radii plus 0.1 Å, and hollows of different stacking aren't told apart. Wavenumbers are with the slab held still, so by the reduced mass the stretch of a bond to one of its atoms is too low, by up to about half where that atom is much the lighter.", "search": "The learned potential PET-MAD relaxed 112 starts, which were made by docking it at random sites. It then tried 96 changes to the lowest. Another learned potential relaxed 144 more starts. DFT relaxed 5 of the proposed structures.", "known_errors": ["Against 9 binding energies of H, O and small molecules on Ru, Rh and Ir, derived from measurements, the mean absolute error was 0.33 eV (29% of the mean size) in rev-vdW-DF2, 0.49 (43%) in r²SCAN+rVV10, 0.33 (29%) in optB88-vdW and 0.29 (25%) in RPBE. In rev-vdW-DF2, all of them were too strong. RPBE's error is mostly that of NH₃ and two alkanes, which it binds too weakly or not at all. In rev-vdW-DF2, 7 differences between them of over 0.2 eV (0.61 on average) were 25% off, and 100% had the right sign. So rev-vdW-DF2 missed our pass mark (0.2 eV and 25%, with differences under 50% off and 85% right in sign). Trends between faces are barely tested. No measured case had a halogen, a precursor or a large ligand, or was on Mo or a compound.", "In all 26 whole reactions that were checked against tabulated enthalpies (of metal halides, carbonyls and RuO₄), all four methods put the way from the gaseous precursor to the film too far uphill, by a mean 1.6 to 1.9 eV a molecule (47% to 57% of the mean size). Their spread doesn't show this error, and how it's shared among the steps is unknown.", "A random 75 early fragments were searched again, about three times as hard and from another seed. In rev-vdW-DF2 that found a state over 0.1 eV lower (3% of a mean formation energy) in 6 of them, by at most 0.8 eV. The larger ones among them had had about 50 to 65 starts on PET-MAD, where later ones have 112."], "first_starts_that_became_something_else_on_PET-MAD": {"WC(CO)* + O*": 1}, "formation_energy_eV": {"reaction": "W(solid) + 2 CH4(g) + 2 H2O(g) → W(CO)2* + 6 H2(g)", "rev-vdW-DF2": 1.8, "r²SCAN+rVV10": 2.02, "optB88-vdW": 1.72, "RPBE": 2.87, "range": "1.15 eV, 55% of their mean size (0.30 eV without RPBE)", "signs": "agree"}, "in_rev-vdW-DF2": {"bonded": "W to 4 W; C to 3 W (×2); O to 1 W", "bonds_to_the_slab_Å": {"W1–W(s)": [2.53, 2.56, 2.95, 2.99], "C2–W(s)": [2.3, 2.31, 2.48], "O3–W(s)": [2.06], "C4–W(s)": [2.08, 2.24, 2.4]}, "own_bonds_Å": {"W1–C2": 2.02, "C2–O3": 1.33, "W1–C4": 2.45, "W1–O5": 2.02, "C4–O5": 1.34}, "bader_charge_e": -1.85, "bader_charges_e": {"W1": 0.74, "C2": -0.23, "O3": -1.06, "C4": -0.23, "O5": -1.06}, "work_function_eV": {"clean": 5.02, "with_it": 4.99}, "d_band_centre_of_the_bonded_atoms_when_clean_eV": 0.0, "largest_move_of_a_slab_atom_Å": 0.2, "wavenumbers_cm-1": "88 102 126 140 179 256 300 322 384 398 435 463 523 1095 1159", "poses_and_their_eV_above_it_on_the_structures_mesh": [["W to 4 W; C to 3 W (×2); O to 1 W", 0.0], ["W to 3 W; C to 3 W (×2); O to 1 W", 0.61]], "structure_Å": "W1 0.00 0.00 1.97; C2 -0.40 1.97 1.72; O3 -0.42 3.24 2.11; C4 0.56 -2.33 1.48; O5 0.57 -1.79 2.71; W(s) -0.99 -1.24 0.00; W(s) -1.88 1.33 0.07; W(s) 1.87 -1.22 0.04; W(s) 0.97 1.31 -0.01; W(s) -0.02 3.89 0.20; W(s) -0.01 -3.79 0.11"}, "run_times": ["a search for a fragment's poses with the learned potential PET-MAD (69 atoms): 353 s on 16 vCPUs (AMD EPYC).", "relaxations with a learned potential, and not DFT (69 atoms): 11 s on one shared H100.", "rev-vdW-DF2 relaxation of a slab, 6 runs (64 to 69 atoms): 78 to 791 s each on 16 vCPUs (AMD EPYC, Intel Xeon).", "rev-vdW-DF2 single point on a slab, with a search for lower electronic states, 3 runs (64 to 69 atoms): 35 to 337 s each on 16 vCPUs (AMD EPYC).", "r²SCAN+rVV10 single point on a slab, with a search for lower electronic states, 2 runs (64 to 69 atoms): 196 to 241 s each on 16 vCPUs (Intel Xeon).", "optB88-vdW single point on a slab, with a search for lower electronic states, 2 runs (64 to 69 atoms): 46 to 75 s each on 16 vCPUs (AMD EPYC).", "RPBE single point on a slab, with a search for lower electronic states, 2 runs (64 to 69 atoms): 36 to 61 s each on 16 vCPUs (AMD EPYC).", "rev-vdW-DF2 force constants of an adsorbate by finite differences in the DFT code (69 atoms): 807 s on 16 vCPUs (AMD EPYC)."]}